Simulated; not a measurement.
{"formula": "CsTlGeOS2", "space_group": "C2/m", "property": "effective masses", "method": {"name": "r²SCAN+rVV10 without spin–orbit coupling or phonons, as the bare bands' conductivity masses, averaged over each edge's carriers at 300 K", "program": "The DFT code and BoltzTraP2 26.3.1", "known_error": "Without spin–orbit coupling, masses in compounds of Tl, Pb, Bi, Po or At can be far off, and in our tests on two lead chalcogenides were about four times the measured ones or more."}, "notes": ["A carrier's mass is the harmonic mean over directions.", "The distance to the next band is the least at one k-point, among the states within 0.1 eV of the edge.", "Spin–orbit coupling on its heavy atoms can change the masses markedly.", "Coordinates of k are in the reciprocal axes of the conventional cell.", "The remaining notes are on the crystal's structure and ground state.", "The gap in r²SCAN+rVV10 is typically 20 to 30% too narrow, by our tests.", "With spin–orbit coupling a gap in r²SCAN+rVV10 is usually too narrow, so it needn't be nearer the real one than the gap without."], "values": {"electron_mass_mₑ": 0.77, "electron_masses_by_direction_mₑ": {"at 3° from a": 0.41, "at 3° from the normal to the ab plane": 0.93, "along b": 2.6}, "electron_density_of_states_mass_mₑ": 1.5, "effective_density_of_conduction_states_at_300_K_per_cm3": 4.8e+19, "conduction_bottom_at": "near k = (0, 0.67, 0)", "distance_to_the_next_conduction_band_eV": 0.42, "hole_mass_mₑ": 1.1, "hole_masses_by_direction_mₑ": {"along b": 0.45, "normal to the bc plane": 2.4, "along c": 7.3}, "hole_density_of_states_mass_mₑ": 2.8, "effective_density_of_valence_states_at_300_K_per_cm3": 1.2e+20, "valence_top_at": "zone-boundary point k = (0.5, 0.5, 0)", "distance_to_the_next_valence_band_eV": 0.03}, "structure": {"cell": {"a": 13.205, "b": 6.696, "c": 9.911, "beta": 131.3}, "sites": [["Cs", "4i", 0.2361, 0, 0.1321], ["Tl", "4i", 0.0952, 0, 0.3733], ["Ge", "4i", 0.3955, 0, 0.8247], ["O", "4g", 0, 0.3107, 0], ["S", "4i", 0.1932, 0, 0.7301], ["S", "4i", 0.4068, 0, 0.6177]], "relaxed_in": "r²SCAN+rVV10", "starting_structure": "a calculated one from the Open Quantum Materials Database"}, "ground_state": {"method": "r²SCAN+rVV10", "program": "dft", "energy_above_hull_meV_per_atom": 21, "magnetic_order": "none"}, "notes_on_the_results": {"notes": ["The remaining notes are on the crystal's structure and ground state.", "The crystal's relaxation began in space group P-1 with 12 atoms in the primitive cell, and ended within 0.03 Å of the higher symmetry of space group C2/m."]}, "run_times": {"this_property": ["r²SCAN+rVV10 single point with band energies, 5 runs (12 atoms, 36 k-points): from 8 s (bands at 280 k-points) to 21 s (bands at 320 k-points) on 16 vCPUs, summing to 73 s.", "r²SCAN+rVV10 single point with band energies (12 atoms, 36 k-points, bands at 1 k-point): 16 s on 4 vCPUs (Intel Xeon).", "BoltzTraP2, band interpolation and Boltzmann transport (12 atoms, 4 bands, 597 irreducible k-points): 7 s on 4 vCPUs (AMD EPYC).", "Together these used 21 vCPU-minutes."]}}